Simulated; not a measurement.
{"formula": "FeRh4Ga5", "space_group": "P4/mmm", "property": "Bader charges", "method": {"name": "r²SCAN, with Bader's analysis of the density", "program": "our DFT code", "known_error": "In our tests on over 100 crystals, our DFT code's and VASP's mean charges of an element differed by 0.01 e in the median, and by about 0.3 e at most, in perchlorates, where our DFT code's match a calculation with all the electrons."}, "notes": ["Sites are numbered by element in the order of the structure's list, and are given only where an element's atoms differ by 0.05 e or more.", "A Bader charge is not an oxidation state: in a salt it's usually smaller, and in an alloy it also counts how the atoms share the space.", "Our own script averages the atoms' charges, and gives any maximum of the density on a bond between two like atoms of a non-metal or metalloid to those atoms.", "Electrons between the atoms, as in an electride, count as an atom's unless the density has a maximum there.", "The remaining notes are on the crystal's structure and ground state.", "r²SCAN puts the magnetic metals Cr, Fe and Co too low in energy beside many of their compounds, so one that has been made can seem unstable, most of all where that element is among its competing phases.", "r²SCAN can give a metal moments that are too large, or that the real one lacks, and can choose the wrong order."], "caution": "The crystal's structure or ground state is in some doubt; see the notes after the results.", "structure": {"cell": {"a": 2.973, "c": 15.145}, "sites": [["Fe", "1a", 0, 0, 0], ["Rh", "2g", 0, 0, 0.1999], ["Rh", "2g", 0, 0, 0.4003], ["Ga", "1d", 0.5, 0.5, 0.5], ["Ga", "2h", 0.5, 0.5, 0.097], ["Ga", "2h", 0.5, 0.5, 0.2985]], "relaxed_in": "r²SCAN", "starting_structure": "a calculated one from the Alexandria database"}, "values": {"mean_charges_e": {"Fe": 0.05, "Rh": -0.68, "Ga": 0.54}, "charges_of_unlike_sites_e": {"Ga1": 0.68, "Ga2": 0.33, "Ga3": 0.68}, "mean_basin_volumes_Å3": {"Fe": 12.3, "Rh": 16.2, "Ga": 11.3}}, "ground_state": {"method": "r²SCAN", "program": "our DFT code", "energy_above_hull_meV_per_atom": 44, "magnetic_order": "antiferromagnetic"}, "notes_on_the_results": {"notes": ["The remaining notes are on the crystal's structure and ground state.", "In its magnetic order, a distortion strains the crystal by up to 0.4%, which is averaged out in the structure that is given."]}, "run_times": {"this_property": ["Our DFT code, r²SCAN single point with Bader charges (20 atoms, 576 k-points, spin-polarised): 2.8 min on 16 vCPUs (AMD EPYC)."]}}